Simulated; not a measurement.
{"formula": "CsGaSn2F8", "space_group": "P-1", "property": "effective masses", "method": {"name": "r²SCAN without spin–orbit coupling or phonons, as the bare bands' conductivity masses, averaged over each edge's carriers at 300 K", "program": "The DFT code and BoltzTraP2 26.3.1", "known_error": "In our tests against HSE06 with spin–orbit coupling, r²SCAN's mean masses were 8% off for the electrons of 12 semiconductors and 13% off for the holes of nine, which were mostly too light."}, "notes": ["A carrier's mass is the harmonic mean over directions.", "The distance to the next band is the least at one k-point, among the states within 0.1 eV of the edge.", "Coordinates of k are in the reciprocal axes of the conventional cell.", "The remaining notes are on the crystal's structure and ground state.", "The gap of a halide in r²SCAN is typically 25 to 35% too narrow, by our tests."], "caution": "The crystal's structure or ground state is in some doubt; see the notes after the results.", "structure": {"cell": {"a": 5.413, "b": 5.116, "c": 8.002, "alpha": 86.31, "beta": 90.89, "gamma": 83.7}, "sites": [["Cs", "1a", 0, 0, 0], ["Ga", "1b", 0, 0, 0.5], ["Sn", "2i", 0.4481, 0.4897, 0.299], ["F", "2i", 0.0759, 0.7094, 0.3683], ["F", "2i", 0.2527, 0.17, 0.3825], ["F", "2i", 0.2383, 0.8638, 0.6684], ["F", "2i", 0.2898, 0.4261, 0.0783]], "relaxed_in": "r²SCAN", "starting_structure": "a calculated one from the Alexandria database"}, "values": {"electron_mass_mₑ": 0.81, "electron_masses_by_direction_mₑ": {"at 5° from the normal to the ab plane": 0.37, "at 12° from [1−10]": 1.7, "at 14° from [110]": 2.2}, "electron_density_of_states_mass_mₑ": 1.1, "effective_density_of_conduction_states_at_300_K_per_cm3": 2.7e+19, "conduction_bottom_at": "Γ", "distance_to_the_next_conduction_band_eV": 1.4, "hole_mass_mₑ": 2.2, "hole_masses_by_direction_mₑ": {"at 10° from c": 1.2, "at 21° from [1−10]": 2.2, "at 20° from [110]": 15}, "hole_density_of_states_mass_mₑ": 4.9, "effective_density_of_valence_states_at_300_K_per_cm3": 2.7e+20, "valence_top_at": "near k = (−0.41, 0.18, 0.04)", "distance_to_the_next_valence_band_eV": 1.13}, "ground_state": {"method": "r²SCAN", "program": "dft", "energy_above_hull_meV_per_atom": 53, "magnetic_order": "none"}, "notes_on_the_results": {"notes": ["The remaining notes are on the crystal's structure and ground state.", "The crystal's relaxation moved far from the starting structure.", "Started from a learned potential's guess instead, DFT relaxes the crystal into another form, with space group P-1 and 18.58 Å³ per atom, which is 37 meV per atom lower, and which the energy above the hull doesn't count."]}, "run_times": {"this_property": ["r²SCAN single point with band energies, 5 runs (12 atoms, 48 k-points): from 7 s (bands at 320 k-points) to 13 s (bands at 307 k-points) on 16 vCPUs, summing to 53 s.", "r²SCAN single point with band energies (12 atoms, 48 k-points, bands at 1 k-point): 10 s on 4 vCPUs (Intel Xeon).", "BoltzTraP2, band interpolation and Boltzmann transport (12 atoms, 2 bands, 650 irreducible k-points): 9 s on 4 vCPUs (AMD EPYC).", "Together these used 15 vCPU-minutes."]}}